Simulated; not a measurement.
{"material": "amorphous SiO₂/largely crystalline HfO₂ with an oxide layer of 75% In and 25% Ta", "family": "dipole layers between amorphous silica and largely crystalline hafnia", "design": {"dopant": "Ta", "codopant": "In", "share": 75}, "added_cations_1e14_per_cm2": {"In": 5.44, "Ta": 1.81}, "method": "Learned potentials made this structure. NEP89 quenched the two films, and PET-MAD relaxed them, and then, with every mass set to 25 u, melted the middle of the stack at 5000 K, held it at 3200 K for 4.5 ps, cooled it to 1400 K in 9 ps and then to 100 K, and relaxed it. r²SCAN at 500 eV (PAW, Γ point, dipole correction) then relaxed it for up to 12 steps, towards 0.12 eV/Å. Atoms tagged 0 stayed where the potentials put them, and those tagged 2 moved as one body. The undoped stacks' and crystalline oxides' values were calculated beforehand in the DFT code, with the same PAW files. A threshold shift is the vacuum step of a blank, which is the same stack with a layer of HfO₂, less this stack's.", "check_against_measurements": "This method missed its check: for six elements, differences between mean shifts were 0.32 V off, where 0.25 was allowed and predicting no change gives 0.44. That supports a large change's direction, and not its size. The other quantities are unchecked. No measured shift was compared for In.", "limits": "There is no silicon channel, gate metal or fixed charge, and the layer was put at the interface by hand. The potentials have no explicit long-range electrostatics. PET-MAD's energies favour large dipoles more than r²SCAN's do, so it probably exaggerates differences between layers. The slab's free faces can set its gap. The melt's height is fixed by an assumed volume for each oxide, which the added thickness mostly repeats.", "note": "This is one small glass. Its step scatters from glass to glass by 0.6 to 1.2 V, depending on the layer, so only the mean of many is a prediction. A state's shares are as the DFT code divides it among the atoms, and another division would give other shares.", "zero_of_the_shifts": "The blank only adds HfO₂ to HfO₂, which should shift nothing, yet its vacuum step lies 0.26 ± 0.05 V from that of the stack with no layer, for an unknown cause. So the zero of these shifts is unsure by about that much, and those from the blank were mostly more negative than the measured ones. This layer's mean shift is negative from the blank and positive from the stack with no layer, so the calculation doesn't show which way it moves a threshold.", "threshold_shift_of_all_cells_V": {"mean": -0.159, "standard_error": 0.066, "cells": 127, "mean_from_the_stack_with_no_layer": 0.106}, "r2SCAN": {"vacuum_step_hafnia_less_silica_eV": -2.197, "slab_gap_eV": 3.646, "highest_filled_state_shares": {"O": 0.95, "Si": 0.01, "Hf": 0.01, "Ta": 0.01, "In": 0.02}, "lowest_empty_state_shares": {"O": 0.55, "Si": 0.02, "Hf": 0.05, "Ta": 0.07, "In": 0.31}, "threshold_shift_V": 0.372, "largest_force_left_eV_per_angstrom": 0.43, "dopants": {"In": {"effective_coordination_number": 4.98, "oxygen_bond_angstrom": 2.14, "share_of_its_oxygens_on_Si": 0.17, "share_of_its_oxygens_on_Hf": 0.71}, "Ta": {"effective_coordination_number": 5.06, "oxygen_bond_angstrom": 1.936, "share_of_its_oxygens_on_Si": 0.3, "share_of_its_oxygens_on_Hf": 0.3}}, "Si_O_Si_bridges": 43, "oxygens_on_one_Si": 10, "O_O_bonds": 0}, "structure_from_the_learned_potentials": {"cell_angstrom": [10.5, 10.5, 29.0], "elements": "O Si O O O O O O Si Si O O O Si O O O Si O O Si O O O Si Si O Si Si Si Si O O O O O O Si Si O Si O Si O O O O O Si Si O O O Si O O O Si O O Si O Si O O Si Si O O O O O Hf O O O Hf O O O O O O O O O Hf O Hf O O O O O O O Hf O O O O O Hf O Hf O O O Hf O Hf Hf Hf O O O Hf O Hf Hf O O O Hf Hf O Hf O Hf O O Hf O O O Hf O Hf Hf Hf O Hf O O O O Ta O In In In In In O Ta O O O O O O O O O In O", "tags": "1100001100011111010100011011000110001000100101011100010010010101011010002121112222112222121221221112211112122222121211112112212221221111121221111111111111111111111111", "positions_angstrom": [[9.237, 4.542, 12.66], [0.786, 1.154, 9.36], [7.84, 9.416, 5.74], [8.157, 5.403, 7.53], [1.144, 0.239, 5.987], [3.814, 4.537, 5.728], [5.866, 9.084, 10.632], [6.618, 0.886, 9.8], [5.002, 1.686, 6.262], [2.759, 5.348, 6.69], [5.724, 2.92, 5.517], [3.553, 1.103, 11.492], [4.079, 10.37, 9.293], [3.084, 10.379, 10.58], [5.969, 5.009, 12.614], [4.925, 7.182, 12.137], [7.448, 3.324, 9.038], [9.939, 5.244, 11.396], [1.737, 1.59, 8.109], [8.533, 9.213, 15.604], [8.158, 5.497, 5.902], [0.932, 2.723, 5.789], [3.029, 6.828, 6.109], [9.275, 4.938, 9.93], [8.671, 7.811, 11.401], [9.995, 9.21, 8.793], [9.335, 8.735, 10.225], [1.514, 3.271, 11.622], [6.322, 9.556, 6.306], [4.019, 7.942, 6.724], [8.679, 4.283, 8.58], [5.338, 5.657, 10.046], [9.907, 6.828, 11.733], [1.177, 5.092, 6.589], [6.14, 9.698, 7.924], [0.122, 8.522, 5.744], [0.982, 2.568, 12.965], [4.744, 5.787, 8.586], [5.435, 4.437, 5.971], [9.903, 0.354, 8.842], [5.975, 6.122, 11.472], [5.652, 0.36, 5.646], [0.051, 3.935, 6.367], [3.128, 3.53, 11.756], [9.838, 3.474, 7.762], [5.14, 2.918, 10.264], [8.956, 8.503, 7.78], [1.536, 10.471, 10.204], [1.18, 9.51, 16.11], [6.189, 2.327, 9.189], [4.578, 7.365, 8.161], [5.369, 8.294, 5.892], [9.338, 4.465, 5.413], [4.87, 8.759, 11.892], [8.583, 6.984, 5.502], [2.973, 9.179, 6.634], [0.822, 2.421, 10.371], [1.333, 9.26, 6.591], [5.412, 1.902, 7.808], [0.979, 4.777, 11.371], [9.041, 8.372, 6.158], [5.379, 9.519, 13.225], [1.845, 1.586, 6.489], [7.398, 6.831, 11.069], [5.596, 4.886, 7.533], [4.372, 2.491, 11.629], [5.694, 10.114, 9.396], [3.397, 1.702, 6.08], [8.161, 8.633, 12.74], [3.217, 5.222, 8.273], [0.969, 8.95, 8.147], [6.674, 5.241, 5.272], [6.552, 7.67, 23.301], [6.732, 5.983, 19.873], [0.008, 5.932, 23.675], [4.287, 4.143, 18.03], [7.666, 9.147, 17.488], [9.679, 2.356, 19.963], [2.45, 9.428, 23.722], [5.255, 9.419, 23.671], [2.769, 4.172, 21.898], [0.049, 4.183, 21.711], [9.194, 7.657, 17.922], [9.553, 5.979, 20.0], [2.451, 5.922, 23.716], [8.025, 0.673, 21.91], [6.551, 0.671, 23.298], [7.697, 9.424, 23.728], [3.057, 2.52, 18.174], [0.056, 0.674, 21.714], [1.436, 9.243, 20.001], [0.001, 2.435, 23.665], [2.775, 0.673, 21.907], [3.852, 6.316, 15.901], [5.306, 7.664, 21.713], [8.027, 7.677, 21.917], [2.777, 9.739, 18.549], [7.425, 3.723, 14.43], [9.3, 9.346, 20.053], [5.298, 4.169, 21.705], [2.445, 2.427, 23.717], [6.129, 9.554, 16.18], [5.49, 0.728, 19.674], [2.806, 9.549, 16.366], [9.291, 4.446, 14.614], [0.057, 7.689, 21.722], [9.785, 2.672, 15.408], [8.021, 4.179, 21.905], [3.889, 5.922, 22.188], [7.692, 2.424, 23.716], [9.139, 5.927, 22.201], [1.301, 4.176, 23.294], [5.564, 4.196, 19.562], [5.304, 0.666, 21.71], [1.145, 6.604, 18.15], [5.254, 5.915, 23.667], [5.427, 7.659, 19.57], [8.681, 5.899, 15.994], [0.073, 7.837, 19.535], [7.974, 5.893, 18.234], [5.25, 2.422, 23.664], [6.582, 7.404, 17.792], [4.165, 5.972, 19.969], [1.307, 7.677, 23.305], [1.302, 0.676, 23.299], [4.182, 9.459, 20.121], [3.89, 9.423, 22.193], [7.697, 5.92, 23.726], [9.135, 2.428, 22.191], [6.581, 9.584, 19.188], [0.007, 9.435, 23.686], [3.885, 2.423, 22.187], [3.887, 7.915, 18.174], [4.934, 3.552, 15.232], [7.084, 1.762, 16.31], [0.046, 6.618, 16.376], [8.95, 0.56, 17.891], [6.547, 4.172, 23.293], [10.415, 0.456, 19.444], [9.143, 9.428, 22.205], [2.776, 7.675, 21.91], [0.055, 4.167, 19.592], [1.811, 4.037, 18.837], [4.184, 2.476, 20.091], [7.322, 0.584, 14.092], [0.758, 8.136, 15.396], [6.226, 2.4, 14.616], [6.699, 2.326, 19.558], [5.25, 5.496, 14.495], [1.316, 2.299, 14.886], [3.111, 5.837, 17.928], [4.578, 8.221, 16.117], [8.956, 0.793, 15.51], [3.338, 9.066, 11.482], [7.034, 9.127, 14.207], [2.591, 2.442, 16.337], [6.816, 4.334, 17.911], [9.383, 4.261, 18.018], [4.197, 0.714, 18.151], [0.577, 0.294, 15.332], [0.601, 5.126, 15.281], [0.713, 9.472, 17.714], [5.349, 2.242, 12.887], [1.704, 1.123, 18.889], [8.032, 2.572, 17.956], [6.201, 7.42, 14.695]]}, "structure_after_r2SCAN": {"cell_angstrom": [10.5, 10.5, 29.0], "elements": "O Si O O O O O O Si Si O O O Si O O O Si O O Si O O O Si Si O Si Si Si Si O O O O O O Si Si O Si O Si O O O O O Si Si O O O Si O O O Si O O Si O Si O O Si Si O O O O O Hf O O O Hf O O O O O O O O O Hf O Hf O O O O O O O Hf O O O O O Hf O Hf O O O Hf O Hf Hf Hf O O O Hf O Hf Hf O O O Hf Hf O Hf O Hf O O Hf O O O Hf O Hf Hf Hf O Hf O O O O Ta O In In In In In O Ta O O O O O O O O O In O", "tags": "1100001100011111010100011011000110001000100101011100010010010101011010002121112222112222121221221112211112122222121211112112212221221111121221111111111111111111111111", "positions_angstrom": [[9.45, 4.856, 12.506], [0.828, 1.08, 9.37], [7.84, 9.416, 5.74], [8.157, 5.403, 7.53], [1.144, 0.239, 5.987], [3.814, 4.537, 5.728], [5.958, 9.069, 10.662], [6.609, 0.886, 9.81], [5.002, 1.686, 6.262], [2.759, 5.348, 6.69], [5.724, 2.92, 5.517], [3.578, 0.967, 11.506], [4.108, 10.254, 9.316], [3.126, 10.23, 10.603], [6.27, 4.855, 12.41], [5.159, 7.072, 12.123], [7.448, 3.324, 9.038], [10.199, 5.329, 11.178], [1.737, 1.59, 8.109], [8.986, 9.05, 15.316], [8.158, 5.497, 5.902], [0.932, 2.723, 5.789], [3.029, 6.828, 6.109], [9.38, 4.926, 9.853], [8.849, 7.74, 11.252], [9.995, 9.21, 8.793], [9.308, 8.862, 10.206], [1.528, 3.238, 11.644], [6.322, 9.556, 6.306], [4.019, 7.942, 6.724], [8.679, 4.283, 8.58], [5.414, 5.632, 10.001], [10.239, 6.924, 11.326], [1.177, 5.092, 6.589], [6.14, 9.698, 7.924], [0.122, 8.522, 5.744], [0.768, 2.891, 13.076], [4.744, 5.787, 8.586], [5.435, 4.437, 5.971], [9.903, 0.354, 8.842], [6.189, 6.047, 11.355], [5.652, 0.36, 5.646], [0.051, 3.935, 6.367], [3.131, 3.312, 11.984], [9.838, 3.474, 7.762], [5.078, 2.872, 10.262], [8.956, 8.503, 7.78], [1.586, 10.369, 10.193], [1.64, 9.367, 15.761], [6.175, 2.324, 9.189], [4.578, 7.365, 8.161], [5.369, 8.294, 5.892], [9.338, 4.465, 5.413], [5.009, 8.663, 11.93], [8.583, 6.984, 5.502], [2.973, 9.179, 6.634], [0.872, 2.272, 10.483], [1.333, 9.26, 6.591], [5.412, 1.902, 7.808], [1.194, 4.74, 11.142], [9.041, 8.372, 6.158], [5.527, 9.334, 13.319], [1.845, 1.586, 6.489], [7.581, 6.776, 10.897], [5.596, 4.886, 7.533], [4.409, 2.343, 11.649], [5.73, 10.082, 9.41], [3.397, 1.702, 6.08], [8.432, 8.409, 12.664], [3.217, 5.222, 8.273], [0.969, 8.95, 8.147], [6.674, 5.241, 5.272], [7.161, 7.503, 22.935], [7.286, 5.782, 19.596], [0.617, 5.764, 23.308], [4.896, 3.98, 17.701], [8.267, 8.98, 17.246], [10.294, 2.22, 19.559], [3.059, 9.26, 23.356], [5.864, 9.252, 23.305], [3.378, 4.005, 21.532], [0.658, 4.016, 21.345], [9.797, 7.452, 17.567], [10.123, 5.825, 19.688], [3.06, 5.755, 23.35], [8.634, 0.506, 21.544], [7.16, 0.503, 22.932], [8.306, 9.257, 23.362], [3.683, 2.342, 17.807], [0.664, 0.507, 21.348], [2.026, 9.082, 19.636], [0.61, 2.268, 23.299], [3.383, 0.505, 21.54], [4.144, 6.18, 15.606], [5.914, 7.497, 21.347], [8.636, 7.51, 21.551], [3.342, 9.609, 18.186], [8.048, 3.181, 13.922], [9.887, 9.175, 19.686], [5.907, 4.002, 21.339], [3.054, 2.26, 23.35], [6.616, 9.349, 16.016], [6.104, 0.573, 19.3], [3.275, 9.416, 16.012], [9.739, 4.202, 14.299], [0.666, 7.521, 21.356], [10.089, 2.478, 15.535], [8.63, 4.011, 21.539], [4.498, 5.754, 21.822], [8.301, 2.257, 23.35], [9.748, 5.76, 21.835], [1.91, 4.009, 22.928], [6.188, 3.986, 19.202], [5.913, 0.499, 21.344], [1.709, 6.427, 17.852], [5.863, 5.748, 23.3], [5.987, 7.521, 19.219], [9.262, 5.708, 15.555], [0.671, 7.673, 19.185], [8.552, 5.758, 18.021], [5.859, 2.255, 23.298], [7.196, 7.234, 17.546], [4.716, 5.824, 19.617], [1.916, 7.51, 22.938], [1.91, 0.509, 22.933], [4.749, 9.31, 19.757], [4.499, 9.256, 21.827], [8.306, 5.753, 23.36], [9.743, 2.26, 21.825], [7.168, 9.394, 18.935], [0.616, 9.268, 23.319], [4.494, 2.256, 21.821], [4.46, 7.779, 17.813], [5.594, 3.509, 15.089], [7.446, 1.536, 16.071], [0.613, 6.321, 16.053], [9.46, 0.368, 17.582], [7.156, 4.004, 22.927], [10.986, 0.292, 19.047], [9.752, 9.26, 21.839], [3.384, 7.508, 21.544], [0.671, 4.026, 19.226], [2.413, 3.857, 18.443], [4.794, 2.295, 19.729], [7.684, 0.372, 13.796], [1.219, 7.942, 15.136], [6.648, 2.169, 14.395], [7.32, 2.149, 19.148], [5.523, 5.378, 14.246], [1.633, 2.401, 14.868], [3.676, 5.673, 17.647], [4.936, 8.114, 15.727], [9.404, 0.592, 15.104], [3.456, 8.944, 11.542], [7.353, 8.956, 14.107], [3.232, 2.202, 15.948], [7.473, 4.172, 17.591], [10.036, 4.242, 17.666], [4.799, 0.545, 17.781], [1.048, 0.169, 14.98], [1.172, 4.699, 15.09], [1.22, 9.376, 17.379], [5.474, 2.041, 12.815], [2.301, 0.983, 18.527], [8.704, 2.438, 17.49], [6.565, 7.208, 14.546]]}, "run_times": ["melt and quench of 2 cells with the learned potential PET-MAD, 64 runs (166 atoms): 2,047 to 6,101 s each on 4 vCPUs (AMD EPYC, Intel Xeon).", "r²SCAN relaxation, 128 runs (166 atoms): 127 to 1,337 s each on 16 vCPUs (AMD EPYC, Intel Xeon).", "HSE06 single point, 4 runs (166 atoms): 655 to 1,292 s each on 16 vCPUs (AMD EPYC, Intel Xeon)."]}